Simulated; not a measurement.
{"title": "Diffusion of O through Ta₂C, as an interstitial", "series": ["Light impurities in Ta₂C, between the sites", "O in conducting carbides, between the sites"], "method": "Plane-wave PAW DFT in VASP 6.6.1, in a neutral periodic cell of the ideal crystal, of fixed size, with no spin–orbit coupling. The supercells have no spin, though PBEsol tested the guest's main structures for a moment. The learned potentials PET-OMat-S 1.0 and PET-MAD-S 1.6 proposed structures and shaped the optimiser's steps, and give none of the values. r²SCAN relaxed them with quicker settings: a coarse 2×2×2 k-mesh, a smearing of 0.2 eV, a cutoff of 400 eV, and softer PAW datasets, some with fewer semicore shells. Those also gave the guest's force constants, by central differences with the host held still. Its final energies are single points at 500 eV, with the recommended or harder datasets, on a 5×5×5 mesh in the coarse mesh's density (Harris's energy), extrapolated from a smearing of 0.1 eV to none. For those each structure was given any symmetry that it had within 0.1 Å, and stretched to those datasets' lattice, which was relaxed at 800 eV. r²SCAN+rVV10, PBEsol and RPBE gave single points at those structures on the coarse mesh, stretched to each one's own lattice (for r²SCAN+rVV10 only to first order, by the pressure), and take r²SCAN's correction for the mesh and its force constants. Each relaxed its own gases and elements.", "search": "Between them the potentials found 38 forms and tried 184 paths. r²SCAN's runs on those that could matter numbered 63 for single points, 2 for relaxations and 4 for searches for saddles. Each new saddle that converged was followed down to its ends. Twenty random cases were searched again, harder and from another seed but with the same potentials. They gave no path that was over 0.02 eV (1%) lower. The guest may push out a host atom that stays near, but the crystal has no other defect. In a real film, grain boundaries are often much faster than the lattice.", "definitions": "A migration barrier is the highest saddle of the lowest path found on which the guest can travel without end in those directions, over its lowest form. Directions are on the conventional cell's three axes. The diffusivity is a lone interstitial's, from harmonic transition-state theory for each hop found, summed over the crystal's network of them. It counts only the guest's own vibrations, and leaves out the host's, tunnelling, recrossing, expansion, melting and changes of phase. The theory fails where a barrier is under a few kT, and an error of 0.1 eV is 0.75 decades at 400 °C. The activation energy and D₀ are those of the tangent to ln D against 1/kT. The permeability is the interstitials' steady flux times a film's thickness, with 1 bar of each named gas on one side and no guest on the other. It assumes a dilute solution, surfaces in equilibrium with the gases, and that no compound of the guest forms, so under a reactive gas it's only a coefficient, to be scaled down to the guest's real activity. A relaxation volume is the defect's swelling of the crystal at a fixed shape: the rise in the cell's pressure times its volume, over the bulk modulus for an even scaling of the perfect crystal. A free crystal's can differ much where the crystal is anisotropic or its atoms shift under pressure, and a small one even in sign. The strain energy is roughly what the even swelling would release, and hasn't been taken off.", "known_errors": "The main method was set against measurements of B, C, N or O in compounds: 1 of its activation energies was off by 8% (0.17 eV too high). That had too few cases for a verdict. Any other quantity here is unchecked. In tests, a still finer mesh moved barriers by up to 0.04 eV (3%) in eight cases, harder datasets at 600 eV by up to 0.01 eV (1%) in six, and a self-consistent density by as much in five. The fine mesh's own correction can be 0.2 eV (about 10%), so the path that the coarse one chose may not be quite the lowest. The cell's size wasn't tested. Relaxation volumes come from the coarse mesh, and were up to 12% off for five interstitials, and probably about 20% for copper's vacancy, though one doubtful test gave 50%. A hop that seemed to lie well under the highest had only one single point, which can miss its top.", "host": {"name": "Ta₂C", "structure": "anti-CdI₂ type", "space_group": "P-3m1 (164)", "r²SCAN lattice constants, Å": [3.113, 3.113, 4.946], "r²SCAN bulk modulus, under a uniform stretch with no relaxation, GPa": 289, "supercell": "108 sites, about 12 Å or more from their images", "formation energy, eV per atom": {"r²SCAN": -0.72, "r²SCAN+rVV10": -0.72, "PBEsol": -0.66, "RPBE": -0.65}, "r²SCAN mean Bader charges, e": {"Ta": 0.97, "C": -1.94}}, "traps": "In r²SCAN, the C vacancy binds this guest by 2.44 eV. In r²SCAN, the Ta vacancy binds this guest by 1.43 eV. That vacancy isn't a plain one: with the guest a host atom leaves its site. Such traps lower the effective diffusivity, but not the steady permeation by interstitials.", "values": {"migration barrier within the (0 0 1) plane, eV": {"static": {"r²SCAN": 1.83, "r²SCAN+rVV10": 1.84, "PBEsol": 1.74, "RPBE": 1.57}, "with zero-point energies": {"r²SCAN": 1.79, "r²SCAN+rVV10": 1.8, "PBEsol": 1.74, "RPBE": 1.53}}, "migration barrier in all three dimensions, eV": {"static": {"r²SCAN": 4.75, "r²SCAN+rVV10": 4.78, "PBEsol": 4.48, "RPBE": 4.33}, "with zero-point energies": {"r²SCAN": 4.69, "r²SCAN+rVV10": 4.72, "PBEsol": 4.46, "RPBE": 4.27}}, "agreement": "r²SCAN, r²SCAN+rVV10, PBEsol and RPBE put the lowest static barrier from 1.57 to 1.84 eV, a spread of 15% of r²SCAN's value.", "diffusivity in the fastest direction": {"direction, in r²SCAN at 400 °C": "within the (0 0 1) plane", "log₁₀ D, with D in m²/s": {"100 °C": {"r²SCAN": -30.6, "r²SCAN+rVV10": -31.0, "PBEsol": -29.8, "RPBE": -27.2}, "400 °C": {"r²SCAN": -19.8, "r²SCAN+rVV10": -20.1, "PBEsol": -19.3, "RPBE": -17.8}, "800 °C": {"r²SCAN": -14.8, "r²SCAN+rVV10": -15.0, "PBEsol": -14.4, "RPBE": -13.6}}, "activation energy at 400 °C, eV": {"r²SCAN": 1.8, "r²SCAN+rVV10": 1.82, "PBEsol": 1.74, "RPBE": 1.54}, "log₁₀ D₀ at 400 °C, with D₀ in m²/s": {"r²SCAN": -6.4, "r²SCAN+rVV10": -6.4, "PBEsol": -6.3, "RPBE": -6.3}}, "diffusivity in the slowest direction": {"direction, in r²SCAN at 400 °C": "along [0 0 1]", "log₁₀ D, with D in m²/s": {"100 °C": {"r²SCAN": -68.9, "r²SCAN+rVV10": -69.5, "PBEsol": -65.7, "RPBE": -63.2}, "400 °C": {"r²SCAN": -40.5, "r²SCAN+rVV10": -40.9, "PBEsol": -38.7, "RPBE": -37.3}, "800 °C": {"r²SCAN": -27.4, "r²SCAN+rVV10": -27.6, "PBEsol": -26.2, "RPBE": -25.4}}, "activation energy at 400 °C, eV": {"r²SCAN": 4.72, "r²SCAN+rVV10": 4.75, "PBEsol": 4.49, "RPBE": 4.3}, "log₁₀ D₀ at 400 °C, with D₀ in m²/s": {"r²SCAN": -5.2, "r²SCAN+rVV10": -5.3, "PBEsol": -5.1, "RPBE": -5.1}}, "log₁₀ of the permeability in the fastest direction, in atoms m⁻¹ s⁻¹": {"under O₂": {"100 °C": {"r²SCAN": 23.3, "r²SCAN+rVV10": 24.4, "PBEsol": 26.5, "RPBE": 18.0}, "400 °C": {"r²SCAN": 20.7, "r²SCAN+rVV10": 21.3, "PBEsol": 22.5, "RPBE": 17.8}, "800 °C": {"r²SCAN": 19.6, "r²SCAN+rVV10": 19.9, "PBEsol": 20.7, "RPBE": 17.7}}, "under H₂O and H₂": {"100 °C": {"r²SCAN": -5.0, "r²SCAN+rVV10": -3.9, "PBEsol": -3.9, "RPBE": -8.7}, "400 °C": {"r²SCAN": 6.2, "r²SCAN+rVV10": 6.8, "PBEsol": 6.8, "RPBE": 4.1}, "800 °C": {"r²SCAN": 11.5, "r²SCAN+rVV10": 11.9, "PBEsol": 11.9, "RPBE": 10.2}}}}, "the lowest form, in r²SCAN": {"form": "The guest lies 1.78 Å from the nearest site, which is one of Ta.", "guest's nearest atoms' distances, Å": {"Ta": [1.93, 2.01, 2.01, 2.01]}, "guest's Bader charge, e": -1.34, "guest's Bader volume, Å³": 8.4, "quanta of the guest's vibrations, meV": [78, 78, 92], "relaxation volume, Å³": 7.5, "strain energy of the fixed cell, eV": 0.03, "atoms around the guest (x y z from it, Å)": "Ta 0.00 0.00 1.93; Ta 1.64 0.95 -0.68; Ta 0.00 -1.89 -0.68; Ta -1.64 0.95 -0.68; C -1.56 -0.90 -1.94; C 0.00 1.80 -1.94; C 1.56 -0.90 -1.94; Ta 0.00 0.00 -3.18"}, "the highest saddle for travel within the (0 0 1) plane, in r²SCAN": {"on a hop in which": "the guest moves 1.88 Å", "form": "The guest lies 1.75 Å from the nearest site, which is one of Ta.", "guest's nearest atoms' distances, Å": {"Ta": [1.92, 1.97, 1.97], "C": [2.48]}, "guest's Bader charge, e": -1.3, "guest's Bader volume, Å³": 9.1, "quanta of the guest's vibrations across the path, meV": [81, 89], "relaxation volume, Å³": 8.1, "strain energy of the fixed cell, eV": 0.04, "atoms around the guest (x y z from it, Å)": "Ta -0.85 0.49 1.66; Ta 0.84 1.49 -0.99; Ta -0.87 -1.47 -0.99; C 0.79 -0.45 -2.31; Ta 2.33 0.47 1.53; Ta 0.75 -2.25 1.53; Ta 2.31 -1.33 -1.00; C 0.77 -0.44 2.79; Ta -2.39 1.38 -0.98; C -2.35 -0.44 -2.21; C -0.80 2.25 -2.21"}, "the highest saddle for travel in all three dimensions, in r²SCAN": {"on a hop in which": "an atom of C moves 3.12 Å", "form": "The guest is on a site of C, 0.03 Å from its centre. An atom of C (2.9 Å from the guest) lies off the sites, or shares one.", "guest's nearest atoms' distances, Å": {"Ta": [2.22, 2.23, 2.23, 2.24, 2.25, 2.26]}, "guest's Bader charge, e": -1.41, "guest's Bader volume, Å³": 9.4, "quanta of the guest's vibrations, meV": [44, 48, 50], "relaxation volume, Å³": 8.7, "strain energy of the fixed cell, eV": 0.05, "atoms around the guest (x y z from it, Å)": "Ta 0.00 -1.84 -1.25; Ta -1.60 -0.83 1.31; Ta 0.25 1.78 1.32; Ta 1.61 0.91 -1.27; Ta -1.60 0.92 -1.29; Ta 1.60 -0.94 1.29; C -1.54 1.44 2.05; C -1.56 -2.68 0.03; C 1.55 -2.71 0.02; C -1.56 2.71 -0.10; C 3.13 -0.02 0.02; C -3.14 -0.01 -0.01; C 1.63 2.71 -0.05"}, "path": {"about": "These hops can be repeated without end, with any steps between forms that differ by under 0.35 Å, which are taken to have no barrier and aren't listed. Energies here are r²SCAN's with the quicker settings, which can be 0.1 eV or more off, over form A, which is the lowest. A form with no energy wasn't fully relaxed in DFT, and its shape may be a learned potential's.", "forms": {"A": {"energy, eV": 0.0, "form": "The guest lies 1.78 Å from the nearest site, which is one of Ta.", "guest's nearest atoms' distances, Å": {"Ta": [1.93, 2.01, 2.01, 2.01]}}, "B": {"energy, eV": 0.09, "form": "The guest lies 2.17 Å from the nearest site, which is one of Ta.", "guest's nearest atoms' distances, Å": {"Ta": [2.18, 2.18, 2.18, 2.18, 2.18, 2.18], "C": [2.58, 2.58]}}}, "hops": [{"from": "A", "to": "B", "in which": "the guest moves 1.88 Å", "top, eV": 1.82}, {"from": "B", "to": "A", "in which": "the guest moves 1.88 Å", "top, eV": 1.82}]}, "notes_on_the_results": {"doubts": ["At a limiting saddle it's mostly the host's atoms that move, so its prefactor assumes a quantum of 20 meV for them."]}, "run_times": ["a perfect crystal, relaxed in r²SCAN in VASP, 4 runs (1 to 3 atoms): 60 to 359 s each on 32 vCPUs (AMD EPYC, Intel Xeon).", "a perfect crystal, relaxed in PBEsol in VASP, 3 runs (1 to 3 atoms): 49 to 291 s each on 32 vCPUs (AMD EPYC, Intel Xeon).", "a perfect crystal, relaxed in RPBE in VASP, 3 runs (1 to 3 atoms): 35 to 324 s each on 32 vCPUs (AMD EPYC, Intel Xeon).", "a perfect crystal, relaxed in r²SCAN+rVV10 in VASP, 3 runs (1 to 3 atoms): 68 to 536 s each on 32 vCPUs (AMD EPYC).", "a reference gas, relaxed in r²SCAN in VASP, with its vibrations, 3 runs (2 to 3 atoms): 197 to 478 s each on 16 vCPUs (AMD EPYC).", "a reference gas, relaxed in PBEsol in VASP, with its vibrations, 3 runs (2 to 3 atoms): 195 to 297 s each on 16 vCPUs (AMD EPYC, Intel Xeon).", "a reference gas, relaxed in RPBE in VASP, with its vibrations, 3 runs (2 to 3 atoms): 90 to 297 s each on 16 vCPUs (AMD EPYC, Intel Xeon).", "a reference gas, relaxed in r²SCAN+rVV10 in VASP, with its vibrations, 3 runs (2 to 3 atoms): 550 to 1,077 s each on 16 vCPUs (AMD EPYC).", "single points in r²SCAN and r²SCAN+rVV10 in VASP, with Bader charges by critic2, and r²SCAN's levels on the fine mesh, 7 runs (108 to 109 atoms): 2,891 to 8,284 s each on 32 vCPUs (AMD EPYC).", "a PBEsol single point in VASP, on the coarse mesh, 7 runs (108 to 109 atoms): 683 to 917 s each on 16 vCPUs (AMD EPYC).", "a RPBE single point in VASP, on the coarse mesh, 7 runs (108 to 109 atoms): 823 to 1,260 s each on 16 vCPUs (AMD EPYC, Intel Xeon).", "a search for forms and paths with the learned potential PET-OMat-S 1.0, which only proposes structures (109 atoms): 818 s on 8 vCPUs (Intel Xeon).", "a search for forms and paths with the learned potential PET-MAD-S 1.6, which only proposes structures (109 atoms): 1,072 s on 8 vCPUs (Intel Xeon).", "the choice of the next runs, with any further paths from the learned potential PET-OMat-S 1.0, 8 runs: 2 to 5 s each on 4 vCPUs (AMD EPYC, Intel Xeon).", "a r²SCAN single point in VASP, to screen a proposed structure, 63 runs (109 atoms): 402 to 1,620 s each on 16 vCPUs (AMD EPYC, Intel Xeon).", "a r²SCAN relaxation in VASP, with the guest's force constants, 2 runs (109 atoms): 1,792 to 2,955 s each on 32 vCPUs (AMD EPYC).", "a r²SCAN search for a saddle in VASP, with the guest's force constants and a descent to its ends, 4 runs (109 atoms): 2,936 to 9,247 s each on 32 vCPUs (AMD EPYC, Intel Xeon).", "PBEsol single points in VASP, with and without spin, 2 runs (109 atoms): 1,388 to 1,440 s each on 16 vCPUs (AMD EPYC)."]}